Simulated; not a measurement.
{"film": "amorphous Ga–Zn oxide (Ga:Zn = 2:1)", "defect": "one added H", "method": "Plane-wave PAW DFT in VASP 6.6.1, with the potentials In_d, Ga_d_GW, Zn, O and H, at 450 eV, in a periodic amorphous cell of about 72 metal atoms, made self-consistent at the one k-point (¼, ¼, ¼). Each run begins with a rough one in PBEsol, which in a charged cell gives a BRMIX warning, as it starts from neutral atoms. Every run is a single point at a structure that r²SCAN relaxed in our DFT code, in a cell that a learned potential had quenched. A defect's structure is a minimum from a search about one site. It needn't be the lowest there, nor its charge the stable one. The cell has one defect for about 100 O, and a uniform background cancels any charge. Its O are matched to the perfect film's by the least movement, which also names any vacant site, and a distance from the defect is from the nearest of that site and its H. r²SCAN and LAK are meta-GGAs, and HSE06 is a screened hybrid. A shift is a core electron's binding energy, as XPS sees it, less its element's mean in the perfect cell. An initial-state shift has no hole, and is that of the depth of r²SCAN's 1s level, for the metals too. A shift with the hole comes from the cost in total energy of taking an electron from one atom's O 1s, In 3d, Ga 2p or Zn 2p shell and out of the cell, while the valence electrons relax, without spin, and the atoms and the other core electrons are held. That cost less the 1s level's depth is set against its mean over eight O, or two atoms of that metal, drawn at random from the perfect cell, and the difference is added to the initial-state shift. A defect's cell is aligned with the perfect one on the levels of the half of the atoms that lie furthest from the defect. The atoms described are any hydroxyl's O, the nearest metal to any H on metal and, where electrons are trapped, the nearby metal or pair of metals whose spheres gain most s electrons in r²SCAN. Beside an H, those must also match the metals that hold the electrons in our DFT code. If that leaves no O or no metal, the most changed one is added, which is that within 4 Å whose 1s level the defect moves most, up or down. In, Ga and Zn count as bonded to O within 2.65, 2.35 and 2.5 Å, and to H within 2.45, 2.2 and 2.25, and H to O within 1.3.", "film's_making": "The film is modelled by 8 cubic, periodic and stoichiometric cells of 168 atoms, with no surface and no hydrogen of their own. A learned potential cooled each from a melt, at 10 K/ps from 1,900 to 700 K, at no pressure. r²SCAN relaxed the cells to zero pressure, though a cube keeps a shear stress of about 1 GPa, and aged them: it put a vacancy (neutral, and +2) or a proton at each O, or a hydride beside each metal atom, relaxed, undid that and relaxed again, and kept any form that was over 0.04 eV lower with no O–O or metal–metal bond. A wider search can still find lower ones. A sputtered or ALD film isn't made so, and its structure may differ.", "known_errors": "An initial-state shift can have the wrong sign beside a defect: in our first 450 or so defects, r²SCAN's hole added 0.4 to 1.0 eV at a hydroxyl, and took 0.3 to 1.0 eV from a metal with trapped electrons, 0.2 ± 0.1 from a hydride's metal and 0.1 ± 0.2 from an O beside a vacancy. Beside a charged defect that was alone, with no free carriers, the shifts would be roughly 0.2 eV higher for each positive charge and lower for each negative one, which can be 100% of them, and that isn't added. The few drawn atoms leave the zero of the shifts with a hole unsure by about 0.04 eV, or 8% of a shift of 0.5 eV. In five defects' cells, a cutoff of 600 eV or four k-points moved r²SCAN's shifts by at most 0.01 eV, or 2% of their mean size. Between gases, such shifts were within about 5% of those of PySCF with all electrons, though each metal had only two or three gases. No larger cell was tried, and no second code has repeated a film.", "lab_check": "Against hydroxyls' measured O 1s shifts in eight crystalline hydroxides and oxyhydroxides, r²SCAN's were 14% (0.16 eV) off on average, mostly too small, which passes our bar of 25%. LAK's and HSE06's were 12% off. In amorphous InGaZnO₄, ZnGa₂O₄ and ZnAl₂O₄, seven separations of O 1s from a metal's line, less the same in that metal's own oxide, were 92% (0.23 eV) off in r²SCAN, which misses that bar, though the sources themselves scatter by 0.1 to 0.3 eV. The shifts of metal–metal bonds in GaSe and InSe had the right sign and were 33% too small, but are too few for a test. No shift at a vacancy or a hydride was checked.", "series": "XPS shifts: added H atoms in amorphous Ga–Zn oxide (Ga:Zn = 2:1)", "cell": {"name": "cell 8, site 138", "atoms_with_no_defect": "Ga48 Zn24 O96", "side_Å": 12.94, "film's_density_g/cm³": 5.08}, "charge": "−1", "hydrogen_is": "H on metal", "atoms_within_4_Å_of_the_defect_or_described_below,_by_their_numbers_in_this_cell,_xyz_in_Å": "H 168: 0.00 0.00 0.00; Zn 56: 0.18 0.16 -1.61; Zn 48: 1.12 0.01 1.23; O 153: -1.90 -1.33 0.64; O 122: 0.72 1.84 1.70; Zn 52: -2.55 0.43 1.05; O 149: 1.83 -0.59 -2.10; Ga 21: -2.04 -1.80 -1.15; O 132: -1.32 -0.81 -2.54; O 128: -0.19 1.94 -2.29; O 138: 2.81 -0.93 0.75; Zn 61: -0.92 -2.12 2.11; O 113: 0.99 -1.38 2.64; Ga 9: 0.77 3.13 0.40; O 80: -2.87 1.38 -0.73; O 73: 2.08 2.57 -0.87; Ga 2: 2.89 -1.63 -1.05; Ga 37: -1.77 2.59 -1.56; O 88: -2.07 1.35 2.68; O 146: -0.95 3.53 -0.15; O 142: -1.11 -3.44 -1.27; Ga 41: -0.53 2.32 3.01; O 161: 1.85 -3.26 -1.32", "about_this_form": ["The perfect film here is a lower form of the cell, to which the search for this defect led, though the drawn atoms are the first form's.", "This form came from a search for H on metal, which usually isn't the lowest at this charge: in r²SCAN a hydroxyl beside a metal–metal bond is often lower."], "atoms": [{"line": "O 1s of atom 122", "is": "the most changed O within 4 Å", "neighbours_(and_how_many_O_each_metal_has)": "Ga at 1.83 Å (4 O), Ga at 1.87 Å (4 O), Zn at 1.94 Å (3 O)", "from_the_defect_Å": 2.61, "in_the_perfect_film": "Ga at 1.84 Å (4 O), Zn at 1.88 Å (4 O), Ga at 1.90 Å (4 O)", "moved_from_there_Å": 0.27, "initial-state_shift_in_r²SCAN_eV": 0.11, "of_which_the_change_from_the_perfect_film_eV": -0.39, "shift_with_the_hole_eV": {"r²SCAN": 0.12, "LAK": 0.12, "HSE06": 0.13}}, {"line": "Zn 2p of atom 56", "is": "the nearest metal to an H on metal", "neighbours": "O at 1.87, 1.94 and 2.01 Å; H at 1.63 Å; nearest metal Ga at 3.00 Å", "from_the_defect_Å": 1.63, "in_the_perfect_film": "O at 1.84, 1.86, 1.94 and 2.26 Å; nearest metal Zn at 2.69 Å", "moved_from_there_Å": 0.6, "initial-state_shift_in_r²SCAN_eV": 0.12, "of_which_the_change_from_the_perfect_film_eV": 0.08, "shift_with_the_hole_eV": {"r²SCAN": -0.3, "LAK": -0.33, "HSE06": -0.31}}], "other_atoms_within_4_Å": {"columns": "the atom (and its neighbours), its distance from the defect in Å, its initial-state shift in r²SCAN, and the change in that from the perfect film, in eV", "rows": ["Zn 48 (3 O and 1 H, was 4 O) 1.67 0.61 0.03", "O 153 (GaZn2) 2.41 -0.26 -0.25", "Zn 52 (4 O) 2.79 0.03 0.08", "O 149 (GaZn2) 2.84 -0.90 -0.21", "Ga 21 (4 O) 2.96 -0.02 0.05", "O 132 (Ga2Zn) 2.98 -0.06 -0.01", "O 128 (Ga2Zn) 3.01 -0.11 -0.14", "O 138 (Ga2Zn2) 3.06 0.39 -0.05", "Zn 61 (4 O) 3.13 0.08 0.05", "O 113 (Ga2Zn2) 3.14 -0.03 -0.08", "Ga 9 (4 O) 3.24 0.24 -0.09", "O 80 (Ga2Zn) 3.27 0.14 0.04", "O 73 (Ga3) 3.41 0.68 0.01", "Ga 2 (5 O) 3.48 -0.33 -0.13", "Ga 37 (4 O) 3.51 0.06 0.02", "O 88 (Ga2Zn) 3.65 0.44 0.09", "O 146 (Ga2Zn) 3.66 0.20 0.07", "O 142 (Ga3) 3.83 0.43 -0.04", "Ga 41 (4 O) 3.84 -0.07 -0.07", "O 161 (Ga3) 3.98 -0.43 -0.04"]}, "initial-state_shifts_in_r²SCAN_of_the_cell's_96_O": {"mean_change_from_the_perfect_film_of_the_13_within_4_Å_eV": -0.08, "greatest_eV": {"here": 0.95, "at_the_same_sites_in_the_perfect_film": 0.92}, "number_over_+0.8_eV": {"here": 1, "at_the_same_sites_in_the_perfect_film": 2}}, "rough_addition_to_the_shifts_beside_the_defect_if_it_were_alone,_with_no_background_or_free_carriers,_as_a_point_charge_in_the_film's_calculated_static_permittivity_eV": -0.25, "mean_seconds_for_one_hole_on_16_vCPUs,_with_the_last_two_starting_from_r²SCAN's_orbitals": {"the start in PBEsol": 337, "r²SCAN": 412, "LAK": 376, "HSE06": 3104}, "run_times": ["r²SCAN ground state, with core levels and field gradients, in VASP, 2 runs (168 to 169 atoms): 577 to 615 s each on 16 vCPUs (AMD EPYC, Intel Xeon).", "single points with a core hole in r²SCAN, then LAK, then HSE06, in VASP, 2 runs (169 atoms): 3,762 to 4,698 s each on 16 vCPUs (AMD EPYC, Intel Xeon).", "LAK ground state, with core levels and field gradients, in VASP (169 atoms): 530 s on 16 vCPUs (AMD EPYC).", "HSE06 ground state, with core levels and field gradients, in VASP (169 atoms): 3,245 s on 16 vCPUs (AMD EPYC)."]}